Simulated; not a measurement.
{"formula": "Bi2O3", "space_group": "P-42_1c", "property": "point defect", "of": {"defect": "O vacancy", "site": ["O", "8e", 0.1794, 0.2111, 0.5467]}, "method": {"name": "r²SCAN supercell at one k-point, searched from several starting structures in PBEsol, corrected for its size, and set against HSE06's band edges", "program": "VASP 6.6.1, with our DFT code for the band edges and the permittivity, and pydefect 0.10.1 for the correction", "known_error": "Seven anion vacancies' levels were 0.6 eV from measured ones on average; formation energies were 0.5 eV off for Schottky and Frenkel pairs, nearly all in halides, and a like calculation of neutral oxygen vacancies was 0.8 eV off."}, "notes": ["In such a compound of Bi, HSE06's gap may be too wide as well as too narrow, and the levels' depths err with it. The edges' error also passes into the formation energies of charged states, and of those with a shallow or localised carrier.", "The remaining notes are on the crystal's structure and ground state.", "A real form can lie above another if it is made at high pressure or temperature. DFT can also misrank two forms, as r²SCAN puts rutile above anatase, and hcp Co above bcc.", "With spin–orbit coupling a gap in r²SCAN is usually too narrow, so it needn't be nearer the real one than the gap without."], "caution": "Some of these results are doubtful; see the notes after them.", "structure": {"cell": {"a": 7.851, "c": 5.637}, "sites": [["Bi", "8e", 0.0271, 0.2586, 0.243], ["O", "4d", 0, 0.5, 0.4018], ["O", "8e", 0.1794, 0.2111, 0.5467]], "relaxed_in": "r²SCAN", "starting_structure": "a measured one from the Crystallography Open Database"}, "values": {"host_band_gap_eV": 2.68, "stable_charges": [2, 0], "further_charges_may_be_stable": true, "transition_levels": [{"charges": "+2/0", "above_valence_band_eV": 2.56, "below_conduction_band_eV": 0.11}], "formation_energy_with_fermi_level_at_valence_band_top_eV": {"+2": -3.79, "0": 1.34}, "formation_energy_with_fermi_level_in_mid_gap_eV": -1.11, "growth_for_these_energies": {"favours_the_defect": "most", "chemical_potentials_from_elements_at_0_K_eV": {"O": -2.12}, "in_equilibrium_with": ["elemental Bi"]}, "opposite_growth": {"chemical_potentials_from_elements_at_0_K_eV": {"O": -1.1}, "in_equilibrium_with": ["O₂ gas at 1000 K and 1 bar"], "adds_to_formation_energy_eV": 1.03}}, "ground_state": {"method": "r²SCAN", "program": "our DFT code", "energy_above_hull_meV_per_atom": 8, "magnetic_order": "none"}, "notes_on_the_results": {"notes": ["Charges from +2 to 0 were calculated, in a supercell of 60 atoms whose images lie 9.7 Å apart. There, at one mean-value k-point, away from Γ, VASP relaxed eight defect structures with PBEsol, and then, with r²SCAN, the best at each charge that the defect held. A relaxation stops, often at its first step in the second functional, once it is predicted to gain under 4 meV more in the first or 8 meV in the second, and that gain is counted. One that runs out of steps may have up to 50 meV left. The size correction (after Kumagai and Oba) uses a static permittivity of 19 to 42 by axis. Of two sites it is on the one that is lowest at a charge of +2, by 1.41 eV in PBEsol. Its other charges were started only there, and on another site its levels may differ.", "Aligned by the mean electrostatic potential, HSE06's valence-band top lies 0.48 eV below r²SCAN's, and its conduction-band bottom 0.14 eV above r²SCAN's, whose gap is 2.05 eV with the supercell's settings. These values leave out spin–orbit coupling, which narrows the ground state's gap by 0.17 eV. Unless it is said below, a deep level stays put while those edges move, so its depth changes by that edge's shift.", "The level (+2/0) takes more than one electron at once, but there the charge +1 lies 0.09 eV higher with its electron self-trapped (and its self-interaction taken out), so near that a negative U isn't shown.", "At a charge of +2, its 3 nearest Bi (at first 2.12 to 2.38 Å away) move by 0.2 to 0.5 Å outwards. At a charge of 0, its 3 nearest Bi (at first 2.12 to 2.38 Å away) move by up to 0.1 Å outwards and 0.4 Å inwards.", "No run was made at a negative charge, since the search stops where PBEsol shows no level of the defect's own for more electrons, so such a state isn't ruled out.", "These further numbers aren't settled. The distortion that traps the electron costs 1.60 eV, so that its light would peak at 1.06 eV.", "With the Fermi level at the valence-band top, the formation energy is −1.14 eV at a charge of +1. By these runs that charge is never stable.", "O₂ is taken as no richer than at 1000 K and 1 bar, and all else is at 0 K. With the Fermi level less than 1.89 eV above the valence-band top its energy is below zero, so it would form until it had pushed the Fermi level back.", "The remaining notes are on the crystal's structure and ground state.", "The crystal lies 8 meV per atom above another structure of this formula, a measured one (COD 1526458) in space group P2_1/c.", "Without spin–orbit coupling, a wide gap in r²SCAN of an oxide of Bi is typically within about 10% of the measured edge of absorption."]}, "run_times": {"this_property": ["Our DFT code, r²SCAN single point (20 atoms, 24 k-points): 14 s on 4 vCPUs (AMD EPYC).", "Our DFT code, HSE06 single point (20 atoms, 36 k-points): 66 s on 16 vCPUs (AMD EPYC).", "Our DFT code, r²SCAN single point with band energies (20 atoms, 54 k-points, bands at 4 k-points): 16 s on 4 vCPUs (AMD EPYC).", "Our DFT code, r²SCAN DFPT Γ-point phonons, permittivity and Born charges with their ground state (20 atoms, 48 k-points, further k-points of its own for the field's response): 80 s on 16 vCPUs (AMD EPYC).", "pydefect, finite-size charge corrections, 10 runs: 2 to 4 s each on 4 vCPUs, summing to 25 s.", "Its runs, timed or not, include those on the perfect crystal, and any on an element, but not those behind its hull of competing phases."]}}